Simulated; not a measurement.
{"formula": "Ti6Al2C", "space_group": "Fm-3m", "property": "Bader charges", "method": {"name": "r²SCAN, with Bader's analysis of the density", "program": "our DFT code", "known_error": "In our tests on over 100 crystals, our DFT code's and VASP's mean charges of an element differed by 0.01 e in the median, and by about 0.3 e at most, in perchlorates, where our DFT code's match a calculation with all the electrons."}, "notes": ["A Bader charge is not an oxidation state: in a salt it's usually smaller, and in an alloy it also counts how the atoms share the space.", "Our own script averages the atoms' charges, and gives any maximum of the density on a bond between two like atoms of a non-metal or metalloid to those atoms.", "Electrons between the atoms, as in an electride, count as an atom's unless the density has a maximum there."], "caution": "The crystal's structure or ground state is in some doubt; see the notes after the results.", "structure": {"cell": {"a": 8.228}, "sites": [["Ti", "24e", 0.2549, 0, 0], ["Al", "8c", 0.25, 0.25, 0.25], ["C", "4a", 0, 0, 0]], "relaxed_in": "r²SCAN", "starting_structure": "a calculated one from the Alexandria database"}, "values": {"mean_charges_e": {"Ti": 0.85, "Al": -1.38, "C": -2.32}, "mean_basin_volumes_Å3": {"Ti": 13.0, "Al": 23.7, "C": 13.8}}, "ground_state": {"method": "r²SCAN", "program": "our DFT code", "energy_above_hull_meV_per_atom": 48, "magnetic_order": "ferromagnetic"}, "notes_on_the_results": {"notes": ["The remaining notes are on the crystal's structure and ground state.", "DFT often gives a metal weak moments that the real one lacks, so this one's may not be real."]}, "run_times": {"this_property": ["Our DFT code, r²SCAN single point with Bader charges (9 atoms, 864 k-points, spin-polarised): 31 s on 4 vCPUs (AMD EPYC)."]}}